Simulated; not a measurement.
{"formula": "Na2CuSiS4", "space_group": "I-4", "property": "Bader charges", "method": {"name": "r²SCAN, with Bader's analysis of the density", "program": "our DFT code", "known_error": "In our tests on over 100 crystals, our DFT code's and VASP's mean charges of an element differed by 0.01 e in the median, and by about 0.3 e at most, in perchlorates, where our DFT code's match a calculation with all the electrons."}, "notes": ["A Bader charge is not an oxidation state: in a salt it's usually smaller, and in an alloy it also counts how the atoms share the space.", "Our own script averages the atoms' charges, and gives any maximum of the density on a bond between two like atoms of a non-metal or metalloid to those atoms.", "The remaining notes are on the crystal's structure and ground state.", "r²SCAN can choose the wrong magnetic order, or give one to a crystal that really has none."], "caution": "The crystal's structure or ground state is in some doubt; see the notes after the results.", "values": {"mean_charges_e": {"Na": 0.87, "Cu": 0.7, "Si": 2.68, "S": -1.28}, "mean_basin_volumes_Å3": {"Na": 9.9, "Cu": 13.8, "Si": 5.8, "S": 31.2}}, "structure": {"cell": {"a": 6.546, "c": 7.656}, "sites": [["Na", "2a", 0, 0, 0], ["Na", "2c", 0, 0.5, 0.25], ["Cu", "2b", 0, 0, 0.5], ["Si", "2d", 0, 0.5, 0.75], ["S", "8g", 0.169, 0.2791, 0.6048]], "relaxed_in": "r²SCAN", "starting_structure": "a calculated one from the Open Quantum Materials Database"}, "ground_state": {"method": "r²SCAN", "program": "our DFT code", "energy_above_hull_meV_per_atom": 42, "magnetic_order": "ferromagnetic"}, "notes_on_the_results": {"notes": ["The remaining notes are on the crystal's structure and ground state.", "Without a U, the gap in r²SCAN of a compound with moments on an open d shell can be several times too narrow."]}, "run_times": {"this_property": ["Our DFT code, r²SCAN single point with Bader charges (8 atoms, 256 k-points, spin-polarised): 67 s on 4 vCPUs (Intel Xeon)."]}}